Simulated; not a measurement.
{"formula": "Ag2PbO2", "space_group": "C2/c", "property": "effective masses", "method": {"name": "r²SCAN without spin–orbit coupling or phonons, as the bare bands' conductivity masses, averaged over each edge's carriers at 300 K", "program": "The DFT code and BoltzTraP2 26.3.1", "known_error": "In our tests against HSE06 with spin–orbit coupling, r²SCAN's mean masses were 8% off for the electrons of 12 semiconductors and 13% off for the holes of nine, which were mostly too light."}, "notes": ["A carrier's mass is the harmonic mean over directions.", "The distance to the next band is the least at one k-point, among the states within 0.1 eV of the edge.", "Spin–orbit coupling on its heavy atoms can change the masses markedly.", "Coordinates of k are in the reciprocal axes of the conventional cell.", "The remaining notes are on the crystal's structure and ground state.", "r²SCAN puts Cu's and Ag's filled d levels too high, so such a compound's gap is typically 0.8 to 1.5 eV too narrow, and can close."], "caution": "The crystal's structure or ground state is in some doubt; see the notes after the results.", "structure": {"cell": {"a": 9.174, "b": 8.901, "c": 6.084, "beta": 134.66}, "sites": [["Ag", "4a", 0, 0, 0], ["Ag", "4c", 0.25, 0.25, 0], ["Pb", "4e", 0, 0.3811, 0.25], ["O", "8f", 0.1915, 0.4451, 0.1209]], "relaxed_in": "r²SCAN", "starting_structure": "a measured one from the Crystallography Open Database"}, "values": {"electron_mass_mₑ": 0.57, "electron_masses_by_direction_mₑ": {"along b": 0.48, "at 20° from the normal to the ab plane": 0.58, "at 20° from a": 0.67}, "electron_density_of_states_mass_mₑ": 0.56, "effective_density_of_conduction_states_at_300_K_per_cm3": 1e+19, "conduction_bottom_at": "zone-boundary point k = (0, 1, 0)", "distance_to_the_next_conduction_band_eV": 0.58, "hole_mass_mₑ": 1.1, "hole_masses_by_direction_mₑ": {"at 15° from a": 0.5, "at 15° from the normal to the ab plane": 2.0, "along b": 5.7}, "hole_density_of_states_mass_mₑ": 3.0, "effective_density_of_valence_states_at_300_K_per_cm3": 1.3e+20, "valence_top_at": "near k = (0.56, 0, −0.15)", "distance_to_the_next_valence_band_eV": 0.13}, "ground_state": {"method": "r²SCAN", "program": "dft", "energy_above_hull_meV_per_atom": 0, "magnetic_order": "none"}, "notes_on_the_results": {"notes": ["The remaining notes are on the crystal's structure and ground state.", "Its cell's a ends 6% longer than in the measured structure from which it began, which is beyond the usual error."]}, "run_times": {"this_property": ["r²SCAN single point with band energies, 2 runs (10 atoms, 60 k-points): 8 s (bands at 1 k-point) and 17 s (bands at 91 k-points) on 4 vCPUs (AMD EPYC).", "r²SCAN single point with band energies, 4 runs (10 atoms, 60 k-points): from 9 s to 13 s (both of those: bands at 320 k-points) on 16 vCPUs (AMD EPYC), summing to 43 s.", "BoltzTraP2, band interpolation and Boltzmann transport (10 atoms, 4 bands, 600 irreducible k-points): 7 s on 4 vCPUs (Intel Xeon).", "Together these used 14 vCPU-minutes."]}}